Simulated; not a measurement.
{"formula": "C34H42Cl2N2", "space_group": "P-1", "property": "relaxed structure and formation energy", "method": {"name": "r²SCAN+rVV10", "program": "dft", "known_error": "On molecular and organic crystals with hydrogen in our tests, none with a Hubbard U, it put 14 formation energies 0.1 eV per atom below their measured enthalpies, and made volumes 5% too small, on average. Its competing phases and elements may have used any of our builds. Put on one zero, their energies agreed within 0.13 meV per atom in nine of ten, but about one magnetic run in fifty ended in another state."}, "notes": ["The hull is built from a list of measured and predicted phases of these elements, in the same method. Most of those were relaxed by a learned potential and then loosely by DFT, which in a few left the potential's cell as it was.", "The formation energy leaves out zero-point energy, which matters with so much hydrogen, and in our tests those of compounds rich in N–H bonds lay 0.06 to 0.19 eV per atom below their measured enthalpies.", "The cohesive energy is relative to free atoms, and not to free molecules.", "An organic compound can lie far above the hull and still keep, since its bonds change only over high barriers.", "The groups are judged by their atoms' distances, and leave out bonds to metals.", "A label such as C1 counts that element's sites, in the structure's order.", "The formation energy is relative to graphite, H₂ molecules, N₂ molecules and Cl₂ molecules.", "Our list of phases has no other structure of this formula, so none was compared.", "In a crystal of molecules, the gap in r²SCAN+rVV10 was typically 35 to 45% narrower than by G₀W₀ in our tests."], "values": {"formation_energy_eV_per_atom": -0.101, "energy_above_hull_meV_per_atom": 142, "cohesive_energy_eV_per_atom": 4.76, "band_gap_eV": 3.65, "gap_is_direct": true, "least_direct_gap_eV": 3.65, "density_g_per_cm3": 1.35, "volume_Å3_per_atom": 8.48, "magnetic_order": "none", "covalent_groups_of_non_metals_per_formula_unit": {"C34H42Cl2N2": 1}, "dimensions_of_bonding": 0, "is_polar": false, "nearest_neighbours_Å": {"H–N": 1.02, "C–H": 1.08, "C–C": 1.39, "C–N": 1.46, "C–Cl": 1.74}, "neighbours": {"C1, C4, C8, C11, C13 and C16": "2 H at 1.09 to 1.10 Å (107° apart) and 2 C at 1.53 to 1.54 Å (C–C–C 109 to 111°)", "C2": "1 H at 1.10 Å, 1 N at 1.46 Å and 2 C at 1.51 and 1.56 Å", "C3, C9 and C14": "1 H at 1.09 to 1.10 Å and 3 C at 1.53 Å", "C5, C10, C12 and C17": "1 H at 1.08 to 1.09 Å and 2 C at 1.39 to 1.40 Å (C–C–C 119 to 122°)", "C6": "1 N at 1.48 Å and 3 C at 1.54 Å", "C7": "3 C (1 at 1.39, 1 at 1.40 and 1 at 1.51 Å)", "C15": "2 C at 1.39 Å (121° apart) and 1 Cl at 1.74 Å", "H1, H2, H3, H5, H6, H7, H8, H9, H10, H11, H12, H13, H14, H15, H16, H17, H18, H19, H20 and H21": "1 C at 1.08 to 1.10 Å", "H4": "1 N at 1.02 Å", "N": "1 H at 1.02 Å and 2 C at 1.46 and 1.48 Å (C–N–C 119°)", "Cl": "1 C at 1.74 Å"}, "lowest_mixture_of_other_formulas": [{"formula": "CH4", "space_group": "I-43m", "share_of_atoms": 0.531, "formation_energy_eV_per_atom": -0.258, "structure_is_from": "the Materials Project"}, {"formula": "C", "share_of_atoms": 0.319}, {"formula": "NH4Cl", "space_group": "P-43m", "share_of_atoms": 0.15, "formation_energy_eV_per_atom": -0.706, "structure_is_from": "the Materials Project"}], "energy_above_that_mixture_meV_per_atom": 142}, "structure": {"cell": {"a": 6.253, "b": 10.129, "c": 10.949, "alpha": 83.44, "beta": 81.84, "gamma": 83.48}, "sites": [["C", "2i", 0.001, 0.334, 0.3489], ["C", "2i", 0.0395, 0.9241, 0.5034], ["C", "2i", 0.0412, 0.5238, 0.7134], ["C", "2i", 0.0557, 0.5286, 0.8509], ["C", "2i", 0.1116, 0.8203, 0.3011], ["C", "2i", 0.1838, 0.7496, 0.6636], ["C", "2i", 0.1843, 0.8927, 0.3853], ["C", "2i", 0.1995, 0.7514, 0.8022], ["C", "2i", 0.2415, 0.6099, 0.8648], ["C", "2i", 0.2363, 0.7965, 0.1884], ["C", "2i", 0.2555, 0.4575, 0.6521], ["C", "2i", 0.3871, 0.9416, 0.3544], ["C", "2i", 0.3976, 0.6817, 0.6019], ["C", "2i", 0.4412, 0.5397, 0.6647], ["C", "2i", 0.4375, 0.8457, 0.1609], ["C", "2i", 0.4559, 0.5449, 0.8025], ["C", "2i", 0.4857, 0.0818, 0.757], ["H", "2i", 0.0147, 0.3382, 0.4471], ["H", "2i", 0.046, 0.218, 0.6764], ["H", "2i", 0.0475, 0.801, 0.8467], ["H", "2i", 0.0606, 0.9405, 0.6819], ["H", "2i", 0.0923, 0.5337, 0.2967], ["H", "2i", 0.0845, 0.427, 0.8958], ["H", "2i", 0.0978, 0.4265, 0.1028], ["H", "2i", 0.1077, 0.1277, 0.4919], ["H", "2i", 0.1553, 0.2856, 0.3065], ["H", "2i", 0.1775, 0.7407, 0.1235], ["H", "2i", 0.2526, 0.6139, 0.9631], ["H", "2i", 0.2456, 0.4494, 0.5542], ["H", "2i", 0.2881, 0.3559, 0.6963], ["H", "2i", 0.3308, 0.8108, 0.812], ["H", "2i", 0.3288, 0.0434, 0.7803], ["H", "2i", 0.3891, 0.6788, 0.5031], ["H", "2i", 0.4489, 0.9993, 0.4168], ["H", "2i", 0.4058, 0.5077, 0.3796], ["H", "2i", 0.4116, 0.3972, 0.1866], ["H", "2i", 0.4911, 0.4441, 0.8475], ["H", "2i", 0.4707, 0.2579, 0.3912], ["N", "2i", 0.1499, 0.8909, 0.6132], ["Cl", "2i", 0.4012, 0.1839, 0.9785]], "relaxed_in": "r²SCAN+rVV10", "before_relaxation": {"source": "a measured one from the Crystallography Open Database", "space_group": "P-1", "cell": {"a": 6.422, "b": 10.3, "c": 10.942, "alpha": 84.03, "beta": 82.99, "gamma": 83.11}, "sites": [["C", "2i", 0.0023, 0.3311, 0.3532], ["C", "2i", 0.0369, 0.9252, 0.5036], ["C", "2i", 0.0393, 0.5275, 0.7085], ["C", "2i", 0.0534, 0.5326, 0.8463], ["C", "2i", 0.1168, 0.8209, 0.3002], ["C", "2i", 0.1772, 0.7503, 0.6636], ["C", "2i", 0.1814, 0.8939, 0.386], ["C", "2i", 0.1908, 0.7509, 0.8032], ["C", "2i", 0.2342, 0.6103, 0.8647], ["C", "2i", 0.2413, 0.7979, 0.1899], ["C", "2i", 0.2482, 0.463, 0.6493], ["C", "2i", 0.3774, 0.9436, 0.358], ["C", "2i", 0.3871, 0.6824, 0.6042], ["C", "2i", 0.4286, 0.5415, 0.6664], ["C", "2i", 0.4342, 0.8475, 0.1652], ["C", "2i", 0.4431, 0.5472, 0.8032], ["C", "2i", 0.4952, 0.0784, 0.7522], ["H", "2i", 0.007, 0.335, 0.445], ["H", "2i", 0.024, 0.214, 0.684], ["H", "2i", 0.055, 0.792, 0.841], ["H", "2i", 0.069, 0.929, 0.67], ["H", "2i", 0.071, 0.519, 0.303], ["H", "2i", 0.077, 0.441, 0.889], ["H", "2i", 0.079, 0.422, 0.114], ["H", "2i", 0.088, 0.123, 0.491], ["H", "2i", 0.145, 0.288, 0.313], ["H", "2i", 0.198, 0.748, 0.132], ["H", "2i", 0.237, 0.617, 0.952], ["H", "2i", 0.24, 0.453, 0.567], ["H", "2i", 0.274, 0.374, 0.691], ["H", "2i", 0.306, 0.805, 0.819], ["H", "2i", 0.363, 0.047, 0.771], ["H", "2i", 0.384, 0.681, 0.51], ["H", "2i", 0.433, 0.996, 0.417], ["H", "2i", 0.446, 0.502, 0.37], ["H", "2i", 0.449, 0.405, 0.184], ["H", "2i", 0.475, 0.455, 0.848], ["H", "2i", 0.497, 0.262, 0.385], ["N", "2i", 0.1471, 0.8903, 0.6136], ["Cl", "2i", 0.4046, 0.1847, 0.9714]]}}, "measured": ["Measured at 100 K: a = 6.422 Å, b = 10.300 Å, c = 10.942 Å, α = 84.03°, β = 82.99° and γ = 83.11° (Aldemir et al., Photochemical & photobiological sciences : Official journal of the European Photochemistry Association and the European Society for Photobiology, 2012; COD 1515329). The relaxed volume is 4.5% smaller. In the measured cell, the relaxed fractional coordinates put every atom but H within 0.09 Å of its measured place, and every H within 0.27 Å. A measured place of H is often rough, above all where it was found with X-rays, which hardly see H and put it too near the atom that it is bonded to."], "notes_on_the_results": {"notes": ["DFT reaches this structure both by itself and after a learned potential has taken the relaxation's first steps. No distortion of lower symmetry was looked for, except any that an order of spins or orbitals brings, so the crystal may be unstable against one.", "The strongest bonds, judged by their lengths, form separate C₃₄H₄₂N₂Cl₂ groups, and the shortest contact between those is H–H at 2.02 Å. Between atoms other than H it is C–C at 3.24 Å.", "No moments survive from a start with parallel spins.", "The band gap is direct, at the zone-boundary point k = (0, 0.5, 0). The valence bands are as high at the zone-boundary point k = (0.5, 0, 0), to within 0.01 eV. Here k is in the reciprocal axes of the conventional cell."]}, "run_times": {"relaxation_and_ground_state": ["The learned potential PET-MAD, first guess at the structure, which DFT may not use (80 atoms): 42 s on 4 vCPUs (Intel Xeon).", "r²SCAN+rVV10 single point, 2 runs (80 atoms, spin-polarised): 13 s (18 k-points) and 16 s (16 k-points) on 16 vCPUs (AMD EPYC).", "r²SCAN+rVV10 relaxation, 4 runs (80 atoms): from 16 s (12 k-points, 5 steps) to 40 s (16 k-points, 13 steps) on 16 vCPUs (AMD EPYC), summing to 1.9 min.", "r²SCAN+rVV10 single point with band energies, 2 runs (80 atoms, 18 k-points): 21 s (bands at 62 k-points) and 33 s (bands at 38 k-points) on 16 vCPUs.", "Together these used 55 vCPU-minutes."]}}